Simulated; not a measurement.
{"formula": "Tl3Cu3Ta2S8", "space_group": "C2", "property": "point defect", "of": {"defect": "Ta vacancy"}, "method": {"name": "r²SCAN+rVV10 supercell at one k-point, searched from several starting structures in PBEsol, corrected for its size, and set against HSE06's band edges", "program": "VASP 6.6.1, with our DFT code for the band edges and the permittivity, and pydefect 0.10.1 for the correction"}, "notes": ["Charges from +3 to −5 were calculated, in a supercell of 64 atoms whose images lie 11.7 Å apart. There, at one mean-value k-point, away from Γ, VASP relaxed 65 defect structures with PBEsol, and then, with r²SCAN+rVV10, the best at each charge that the defect held. A relaxation stops, often at its first step in the second functional, once it is predicted to gain under 4 meV more in the first or 8 meV in the second, and that gain is counted. One that runs out of steps may have up to 50 meV left. The size correction (after Kumagai and Oba) uses a static permittivity of 13.4 to 18.8 by axis.", "The remaining notes are on the crystal's structure and ground state.", "r²SCAN+rVV10 puts Cu's and Ag's filled d levels too high, so such a compound's gap is typically 0.6 to 1.1 eV too narrow, and can close.", "With spin–orbit coupling a gap in r²SCAN+rVV10 is usually too narrow, so it needn't be nearer the real one than the gap without."], "caution": "Some of these results are doubtful; see the notes after them.", "values": {"host_band_gap_eV": 2.62, "stable_charges": [1, 0, -1, -3, -5], "further_charges_may_be_stable": true, "transition_levels": [{"charges": "+1/0", "above_valence_band_eV": 0.61, "below_conduction_band_eV": 2.01}, {"charges": "0/-1", "above_valence_band_eV": 1.1, "below_conduction_band_eV": 1.52}, {"charges": "-1/-3", "above_valence_band_eV": 1.5, "below_conduction_band_eV": 1.12}, {"charges": "-3/-5", "above_valence_band_eV": 2.09, "below_conduction_band_eV": 0.53}], "formation_energy_with_fermi_level_at_valence_band_top_eV": {"+3": 0.94, "+1": 0.73, "0": 1.33, "-1": 2.43, "-2": 4.01, "-3": 5.43, "-4": 7.71, "-5": 9.6}, "formation_energy_with_fermi_level_in_mid_gap_eV": 1.12, "growth_for_these_energies": {"favours_the_defect": "most", "chemical_potentials_from_elements_at_0_K_eV": {"Ta": -4.02}, "in_equilibrium_with": ["solid Tl₃TaS₄ from the Materials Project", "solid CuS₂ from the Materials Project", "solid TlCu₂S₃ from Alexandria"]}, "opposite_growth": {"chemical_potentials_from_elements_at_0_K_eV": {"Ta": -2.16}, "in_equilibrium_with": ["elemental Cu", "solid Tl₃TaS₄ from the Materials Project", "solid Tl₂Ta₃S₆ (structure by analogy)"], "adds_to_formation_energy_eV": 1.86}, "unpaired_electrons": {"+1": 0, "0": 1, "-1": 0, "-3": 0, "-5": 0}, "capture_of_a_carrier": {"charge_before": -3, "captures": "hole", "zero_phonon_line_eV": 1.42, "relaxation_energy_eV": 0.31, "mean_phonon_energy_meV": 21, "huang_rhys_factor": 14.5, "classical_barrier_to_nonradiative_capture_eV": 1.01, "emission_peak_if_radiative_eV": 1.11, "emission_width_at_300_K_eV": 0.3}}, "structure": {"cell": {"a": 19.234, "b": 5.514, "c": 7.237, "beta": 96.31}, "sites": [["Tl", "2a", 0, 0, 0], ["Tl", "4c", 0.1785, 0.5091, 0.2071], ["Cu", "2b", 0, 0.747, 0.5], ["Cu", "4c", 0.1263, 0.2452, 0.6808], ["Ta", "4c", 0.1317, 0.7449, 0.6911], ["S", "4c", 0.0383, 0.5094, 0.7564], ["S", "4c", 0.0945, 0.9798, 0.436], ["S", "4c", 0.1663, 1.0016, 0.9319], ["S", "4c", 0.2191, 0.4918, 0.6293]], "relaxed_in": "r²SCAN+rVV10", "starting_structure": "a calculated one from the Materials Project"}, "ground_state": {"method": "r²SCAN+rVV10", "program": "our DFT code", "energy_above_hull_meV_per_atom": 0, "magnetic_order": "none"}, "notes_on_the_results": {"notes": ["Aligned by the mean electrostatic potential, HSE06's valence-band top lies 0.49 eV below r²SCAN+rVV10's, and its conduction-band bottom 0.17 eV above r²SCAN+rVV10's, whose gap is 1.96 eV with the supercell's settings. These values leave out spin–orbit coupling, which narrows the ground state's gap by 0.22 eV. Unless it is said below, a deep level stays put while those edges move, so its depth changes by that edge's shift.", "The level (−1/−3) takes more than one electron at once, but there the charge −2 lies 0.08 eV higher, so near that a negative U isn't shown. The level (−3/−5) takes more than one electron at once (negative U), and there the charge −4 lies 0.20 eV higher.", "At a charge of −5, one Tl atom nearby moves 1.0 Å towards the site, and then has 4 S at 2.85 to 3.31 Å and 1 Cu at 3.13 Å, while 4 other Tl atoms move 0.6 to 1.0 Å towards the site. At a charge of −3, one Tl atom nearby moves 1.0 Å towards the site, and then has 3 S at 2.80 to 3.30 Å, while 3 other Tl atoms move 0.6 to 0.7 Å towards the site, and two S have formed a bond of 2.11 Å. At a charge of −1, one S atom nearby moves 1.7 Å towards the site, and then has 2 S at 2.06 to 2.11 Å. At a charge of 0, with one unpaired electron and 75% of the atoms' spin on two Cu and three S, one S atom nearby moves 1.7 Å towards the site, and then has 2 S at 2.03 to 2.08 Å. At a charge of +1, one S atom nearby moves 2.1 Å, into the empty site, and then has 2 S at 1.98 to 2.03 Å.", "At a charge of +3 it or the atoms near it can rearrange, but the best such structure that was found misses being stable by 0.21 eV where it comes nearest: one S atom nearby moves 1.7 Å towards the site, and then has 2 S at 2.04 to 2.08 Å, while one other S atom moves 1.5 Å towards the site, and 4 atoms have between them formed 3 S–S bonds of 2.04 to 2.08 Å.", "At a charge of −3 the defect can capture a hole from the valence-band top, which frees 1.42 eV. The atoms then move, by 4.3 amu^½ Å in mass-weighted distance, and give 0.31 eV to phonons, so the emission peaks at 1.11 eV. Of that relaxation, 0.17 eV is the correction for the cell's size, mostly for the ions' polarisation beyond it. The motion and its forces are only those within the cell. By the forces that set off that motion, the phonons' mean energy is 21 meV, and so the Huang–Rhys factor is 15. That makes the band 0.19 eV wide at half its height in the cold, and 0.30 eV at 300 K. The two states' parabolas cross 1.0 eV up, which is the classical barrier to capture without light. Any error in HSE06's gap passes into these energies. This capture is at the level (−2/−3), 1.42 eV above the valence-band top and 1.20 eV below the conduction-band bottom. That isn't among the levels above, since the state at a charge of −2 misses being stable by 0.08 eV where it comes nearest. In that state, with one unpaired electron and 70% of the atoms' spin on two Cu and two S, its 4 nearest S (at first 2.27 to 2.31 Å away) move by up to 0.5 Å outwards and 0.8 Å inwards, and its 3 nearest Cu (at first 2.76 Å away) move about 0.15 Å inwards, and two S have formed a bond of 2.09 Å. Stiff modes rule the phonons' mean energy, so the Huang–Rhys factor is a lower bound. In our tests in GaN, this method's emission peaks were 0.15 to 0.9 eV too low.", "At a charge of −3 or above, the vacancy's holes can bond the anions around it in many ways. So further starting structures brought those anions together, or moved one towards the empty site. The most promising new structures, if any, were also relaxed in r²SCAN+rVV10, and count where it finds them clearly lower. A still lower one isn't ruled out. At a charge of −5 the correction for the cell's size is 3.2 eV. It takes the charge as a point, and hasn't been tested here at so high a charge, so what rests on that state is less sure than usual.", "These further numbers aren't settled. A state at a charge of +2 isn't counted, since a carrier is too loosely held for this method to be trusted on its energy. If it is counted, then by r²SCAN+rVV10's own states, at +3, +2, +1, 0, −1, −2, −3, −4 and −5, (+2/+1) lies 0.10 eV above the valence-band top. A carrier in a wide orbital is counted from its band edge there, and moves with it from r²SCAN to HSE06. The energy of so spread a hole depends on the cell. At its one k-point, the perfect crystal's highest filled level lies 0.06 eV below the valence-band top.", "With the Fermi level at the conduction-band bottom, Cu on Ta's site and a distant vacancy of Cu together cost 0.9 eV less, so there this vacancy may turn into such a pair.", "With the Fermi level less than 0.81 eV below the conduction-band bottom its energy is below zero, so it would form until it had pushed the Fermi level back.", "The size correction reaches 3.2 eV, so the energy at a charge of −4 and −5 is less sure. Only the nearest neighbours are listed, so longer bonds may be left out. In such a compound of Tl, HSE06's gap may be too wide as well as too narrow, and the levels' depths err with it. The edges' error also passes into the formation energies of charged states, and of those with a shallow or localised carrier."], "on_the_method": {"known_error": "This sort of defect wasn't checked systematically, but donors' levels deeper than 0.1 eV were 0.4 eV from measured ones on average, and anion vacancies' 0.6 eV; formation energies were 0.5 eV off for Schottky and Frenkel pairs, nearly all in halides, and a like calculation of neutral oxygen vacancies was 0.8 eV off."}}, "run_times": {"this_property": ["Our DFT code, r²SCAN single point (16 atoms, 30 k-points): 19 s on 4 vCPUs (AMD EPYC).", "Our DFT code, r²SCAN single point (16 atoms, 135 k-points): 12 s on 16 vCPUs (AMD EPYC).", "Our DFT code, r²SCAN single point with band energies, 2 runs (16 atoms, 30 k-points): 11 s (bands at 27 k-points) and 27 s (bands at 79 k-points) on 16 vCPUs (AMD EPYC).", "Our DFT code, HSE06 single point with band energies (16 atoms, 30 k-points, bands at 2 k-points): 3.1 min on 16 vCPUs (Intel Xeon).", "Our DFT code, r²SCAN single point with band energies (16 atoms, 48 k-points, bands at 4 k-points): 36 s on 4 vCPUs (Intel Xeon).", "Our DFT code, r²SCAN DFPT Γ-point phonons, permittivity and Born charges with their ground state (16 atoms, 48 k-points, further k-points of its own for the field's response): 2.4 min on 16 vCPUs (Intel Xeon).", "Our DFT code, r²SCAN DFPT Γ-point phonons with their ground state (16 atoms, 162 k-points): 4.1 min on 16 vCPUs (Intel Xeon).", "pydefect, finite-size charge corrections, 86 runs: 1 to 4 s each on 4 vCPUs, summing to 2.9 min.", "Its runs, timed or not, include those on the perfect crystal, and any on an element, but not those behind its hull of competing phases."]}}